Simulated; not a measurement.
{"material": "ZrO2 with Ga on 12.5% of the cation sites and compensating vacancies on 3.12% of the O sites, as a (111) film at +2% biaxial strain", "series": ["ZrO2 with 2n Ga on cation sites and n anion vacancies, in a cell of 32 formula units, as a (111) film at +2% strain: the number n changes", "Fluorite oxides with 4 Ga on cation sites and 2 anion vacancies, in a cell of 32 formula units, as a (111) film at +2% strain: the host changes", "ZrO2 with 4 X on cation sites and 2 anion vacancies, in a cell of 32 formula units, as a (111) film at +2% strain: the element X changes", "ZrO2 with 4 Ga on cation sites and 2 anion vacancies, in a cell of 32 formula units, as a (111) film: the strain changes"], "method": "Plane-wave PAW DFT in our DFT code, with static nuclei, in a neutral periodic cell of 32 formula units, Zr28Ga4O62. Structures were searched with the learned potential PET-MAD, which also proposed the steps, and relaxed on r²SCAN+rVV10's forces at the k-point (¼, ¼, ¼). Values in r²SCAN, PBEsol and LDA are each relaxed again in that functional, on its own lattice, and HSE06's are single points on the r²SCAN+rVV10 structures. Energies, gaps and charges are taken on four k-points that include Γ, after a search for lower electronic states, which also tries spin in the main method, and in the others if the gap is narrow. A gap is between the last filled and the first empty level there, a defect's included. The smooth cutoff is centred at 570 eV, or 510 eV in HSE06. The film is a bulk cell with no surfaces, whose plane is held at this strain from the same composition's stress-free polar phase (positive is tensile). It can stretch and shear out of that plane. The polar phase's long axis is a, its polar and spacer layers alternate along b, and its polar axis is c. Space groups are those of the pure oxides. The starting state was tested for a plateau by relaxing its atoms further, towards 0.001 eV/Å, and then its cell if they moved, and any fall of over 0.5 meV per formula unit was kept. The reversed states and any minimum on a route weren't tested so. The cations are in one fixed quasi-random arrangement. Coordinations are Hoppe's effective ones, with their weighted bond lengths. The dopants' and vacancies' sites aren't searched again in the reversed state, so it can differ in energy. Uniform reversal is a climbing elastic band on which the rows of anions along c are held in step, as is the ions' net shift along a and b. The atoms are otherwise free. A barrier is its top over the starting state. That top wasn't tested for a second unstable direction, so a lower way may lie beside it. The polarisation is half the charge that a reversal moves along c, by Berry phases. Those phases, and the images' and the reversed state's energies, are at (¼, ¼, ¼). The steepest slope is the field along c at which the band's own path would run downhill throughout. Nothing is relaxed in a field, so it only estimates the intrinsic coercive field. Real films switch by nuclei and moving walls, at lower fields. The free path holds no atoms, and its barrier depends on the cell's size. It was searched with PET-MAD, on which its way between the saddles rests. The other methods have only the saddle that is highest in the main one.", "known_errors": ["The checks against measurements give mean differences, for r²SCAN+rVV10 unless another method is named. Our marks were set beforehand. A value's is in brackets, and changes between compositions or stresses have to be within 50% of their size, with 80% going the right way.", "The polarisation by the tetragonal route, against spontaneous ones inferred from Y-doped HfO2 films: 12% off on 3 values (mark 20%). This met our marks.", "That polarisation, against √3 times the remanent one of (111) HfO2 films with Ce, Y or Zr: 2.1 times as large on 5 values (mark 20%); the changes are 46% off; 2 of 2 go the right way. This missed our marks. A remanent value counts only the part of a film that is polar and switches.", "The steepest slope of a uniform reversal's energy against its polarisation, on the route where it's least, against the coercive fields along c of (111) HfO2 films with Ce, Y or Zr: 7.7 times as large on 5 values (mark 50%). This missed our marks. Films switch by nuclei and moving walls.", "Barriers have no measured values. Other dopants weren't checked, nor the effects of vacancies or strain.", "VASP's r²SCAN+rVV10 differs by 4% on 22 barriers (of 74 meV per formula unit on average).", "In undoped crystals, on 24 barriers (of 106 meV per formula unit on average), the differences from the RPA are 5% for r²SCAN+rVV10, 7% for r²SCAN, 5% for PBEsol, 9% for LDA and 12% for HSE06.", "The free path is searched twice, the second time harder, and the lower sound one is kept. ", "Our DFT code warns that the Berry phases' mesh is coarse, but 2×2×4 k-points changed 15 polarisations by 0.3% at most.", "Another quasi-random arrangement of the dopants changed 48 uniform barriers by 11% on average, and 37 meV per formula unit at most."], "doubts": ["Some of these results are doubtful; see the notes after them."], "starting_state": {"r²SCAN+rVV10": {"a_b_c_A": [5.294, 5.056, 5.135], "angles_deg": [91.5, 91.3, 91.8], "volume_per_cation_site_A3": 34.32, "by_element": {"Ga": {"coordination": 4.8, "bond_A": 1.947, "bader_charge_e": 2.0}, "Zr": {"coordination": 6.2, "bond_A": 2.133, "bader_charge_e": 2.68}, "O": {"coordination": 3.1, "bond_A": 2.107, "bader_charge_e": -1.34}}, "mean_anion_shifts_from_fluorite_A": {"tetragonal_along_a": 0.378, "polar_along_c": 0.139, "antipolar_along_c": 0.185}, "mean_stress_in_the_plane_GPa": 4.4}, "gap_eV": {"r²SCAN+rVV10": 4.06, "HSE06": 5.18}}, "uniform_reversal": {"by the tetragonal structure": {"motion": "The threefold oxygens go back through their fluorite sites, and the same layers end polar.", "no_band_to_a_reversed_state": "In r²SCAN+rVV10 the reversed state relaxed to a structure nearer to the tetragonal phase. It ended 0.29 Å rms from the pure tetragonal phase, with 1 atom over 0.7 Å from its sites, and 13% of the way to the monoclinic phase.", "r²SCAN+rVV10": {"tetragonal_minimum": "a distorted one, in which only 57% of the Hf and Zr that could have eight bonds keep them", "anions'_mean_travel_against_the_cations_A": 0.125, "effective_charge_of_an_anion_over_that_travel_e": -1.97, "images": {"charge_switched_uC_per_cm2": [0.0, 3.2, 6.4, 8.8, 14.2, 18.5, 22.3], "energy_meV_per_formula_unit": [0.0, 1.2, 2.8, 2.8, 0.5, -2.3, -3.5], "largest_force_left_eV_per_A": 0.03}}, "top": {"r²SCAN+rVV10": {"a_b_c_A": [5.283, 5.069, 5.125], "angles_deg": [91.5, 91.5, 91.8], "volume_per_cation_site_A3": 34.27, "by_element": {"Ga": {"coordination": 4.5, "bond_A": 1.924, "bader_charge_e": 1.99}, "Zr": {"coordination": 6.1, "bond_A": 2.131, "bader_charge_e": 2.68}, "O": {"coordination": 3.0, "bond_A": 2.102, "bader_charge_e": -1.34}}, "mean_anion_shifts_from_fluorite_A": {"tetragonal_along_a": 0.36, "polar_along_c": 0.087, "antipolar_along_c": 0.126}, "mean_stress_in_the_plane_GPa": 4.2}, "gap_eV": {"r²SCAN+rVV10": 4.04, "HSE06": 5.17}}}, "with the layers changing roles": {"motion": "The spacer layers turn polar as the polar ones turn into spacers. Halfway is the Pbcn structure, or the tetragonal one where the antipolar shift vanishes.", "no_band_to_a_reversed_state": "In r²SCAN+rVV10 the reversed state relaxed to a structure nearer to the tetragonal phase. It ended 0.29 Å rms from the pure tetragonal phase, with 1 atom over 0.7 Å from its sites, and 13% of the way to the monoclinic phase."}, "across the cation planes": {"motion": "The threefold oxygens go on through a plane of cations, by the Pbcm structure. That moves charge the opposite way to the other two routes.", "barrier_meV_per_formula_unit": {"r²SCAN+rVV10": 138.2, "PBEsol": 132.7, "HSE06": 160.4}, "polarisation_uC_per_cm2": {"r²SCAN+rVV10": 82.8, "PBEsol": 81.9}, "steepest_slope_as_a_field_there_and_back_MV_per_cm": {"r²SCAN+rVV10": [13.1, 10.3], "PBEsol": [12.7, 10.2]}, "reversed_state's_energy_meV_per_formula_unit": {"r²SCAN+rVV10": 11.4, "PBEsol": 9.7}, "r²SCAN+rVV10": {"polarisation_normal_to_the_film_uC_per_cm2": 46.7, "anions'_mean_travel_against_the_cations_A": 0.913, "effective_charge_of_an_anion_over_that_travel_e": -2.01, "images": {"charge_switched_uC_per_cm2": [0.0, 6.3, 15.0, 25.5, 38.1, 52.2, 68.2, 86.9, 101.2, 115.9, 130.3, 143.8, 156.3, 165.6], "energy_meV_per_formula_unit": [0.0, 4.3, 20.6, 47.7, 79.3, 106.4, 129.2, 138.2, 130.5, 105.6, 76.3, 46.7, 19.6, 11.4], "largest_force_left_eV_per_A": 0.04}}, "top": {"r²SCAN+rVV10": {"a_b_c_A": [5.3, 4.997, 5.107], "angles_deg": [92.5, 91.5, 92.4], "volume_per_cation_site_A3": 33.74, "by_element": {"Ga": {"coordination": 4.7, "bond_A": 1.952, "bader_charge_e": 1.98}, "Zr": {"coordination": 6.1, "bond_A": 2.133, "bader_charge_e": 2.67}, "O": {"coordination": 3.0, "bond_A": 2.098, "bader_charge_e": -1.33}}, "mean_anion_shifts_from_fluorite_A": {"tetragonal_along_a": 0.366, "polar_along_c": 0.61, "antipolar_along_c": 0.618}, "mean_stress_in_the_plane_GPa": 4.9}, "gap_eV": {"r²SCAN+rVV10": 4.09, "HSE06": 5.17}}}}, "lowest_free_path_found": {"search": "PET-MAD relaxed 2 paths, towards 1 reversed state. The one that was kept, by its r²SCAN+rVV10 top, began as the route across the cation planes, taken by single rows of oxygen. It has 11 high summits in PET-MAD, of which r²SCAN+rVV10 refined 1.", "barrier_meV_per_formula_unit": {"r²SCAN+rVV10": 62.3, "r²SCAN": 65.5, "PBEsol": 54.2, "HSE06": 66.8}, "r²SCAN+rVV10": {"barrier_eV_per_cell": 1.99, "barrier_over_the_lowest_uniform_one": 0.45, "rows_of_oxygen_at_the_top": {"under a fifth of the way": 0, "on their way": 6, "over four fifths of the way": 2}}, "top": {"r²SCAN+rVV10": {"a_b_c_A": [5.244, 5.059, 5.116], "angles_deg": [91.7, 92.1, 92.3], "volume_per_cation_site_A3": 33.86, "by_element": {"Ga": {"coordination": 4.5, "bond_A": 1.94, "bader_charge_e": 1.99}, "Zr": {"coordination": 6.5, "bond_A": 2.141, "bader_charge_e": 2.68}, "O": {"coordination": 3.2, "bond_A": 2.113, "bader_charge_e": -1.34}}, "mean_anion_shifts_from_fluorite_A": {"tetragonal_along_a": 0.314, "polar_along_c": 0.685, "antipolar_along_c": 0.695}, "mean_stress_in_the_plane_GPa": 2.6}, "gap_eV": {"r²SCAN+rVV10": 4.09, "HSE06": 5.2}}}, "r²SCAN+rVV10_structure_at_the_top_across_the_cation_planes": {"cell_A": [[10.596, -0.296, -0.148], [-0.139, 9.992, -0.148], [-0.139, -0.296, 10.209]], "fractional_positions": {"Ga": "0.9871 0.0356 0.9586; 0.2304 0.4807 0.2865; 0.5360 0.5031 0.4413; 0.5049 0.7175 0.7165", "Zr": "0.0123 0.0105 0.4514; 0.9861 0.2331 0.2090; 0.9746 0.2411 0.7111; 0.0185 0.5108 0.9585; 0.0069 0.5110 0.4652; 0.9898 0.7311 0.2211; 0.9878 0.7408 0.7210; 0.2318 0.0073 0.2306; 0.2289 0.0449 0.7137; 0.2591 0.2476 0.9862; 0.2739 0.2489 0.4754; 0.2348 0.5163 0.7148; 0.2710 0.7090 0.9880; 0.2653 0.7441 0.4623; 0.5009 0.0059 0.9571; 0.5125 0.0158 0.4626; 0.4813 0.2413 0.2103; 0.4860 0.2429 0.7187; 0.5209 0.5110 0.9700; 0.4865 0.7318 0.2369; 0.7281 0.0074 0.1986; 0.7231 0.0005 0.7115; 0.7615 0.2416 0.9740; 0.7628 0.2358 0.4715; 0.7377 0.5085 0.2125; 0.7318 0.5128 0.7287; 0.7739 0.7491 0.9768; 0.7628 0.7341 0.4861", "O": "0.1147 0.1217 0.0822; 0.1250 0.1598 0.3388; 0.1191 0.1499 0.5856; 0.1122 0.1437 0.8396; 0.0571 0.4196 0.2459; 0.1929 0.4287 0.4734; 0.0515 0.4261 0.7327; 0.1959 0.4266 0.9483; 0.1128 0.6515 0.0895; 0.1263 0.6447 0.3449; 0.1129 0.6418 0.5924; 0.1319 0.6547 0.8419; 0.0477 0.9230 0.2422; 0.1963 0.9295 0.4435; 0.1080 0.8956 0.6986; 0.3472 0.8739 0.9191; 0.3643 0.0930 0.0950; 0.3754 0.1119 0.3455; 0.3754 0.0970 0.5900; 0.3670 0.1260 0.8463; 0.2977 0.3241 0.2187; 0.4485 0.3453 0.4846; 0.3014 0.3240 0.6955; 0.4379 0.3275 0.0009; 0.3935 0.6098 0.0951; 0.3743 0.5873 0.3561; 0.3502 0.6697 0.6254; 0.3797 0.5970 0.8482; 0.2999 0.8220 0.2174; 0.4430 0.8295 0.4430; 0.6155 0.1506 0.0904; 0.6236 0.1365 0.3409; 0.6199 0.1493 0.5966; 0.6150 0.1422 0.8442; 0.5572 0.4260 0.2107; 0.6949 0.4136 0.4362; 0.5525 0.4236 0.7572; 0.6985 0.4266 0.9693; 0.6313 0.6516 0.0952; 0.6293 0.6471 0.3469; 0.6104 0.6222 0.5914; 0.6291 0.6578 0.8457; 0.5470 0.9147 0.1918; 0.6822 0.9140 0.4990; 0.5393 0.9028 0.7341; 0.6776 0.9190 0.9753; 0.8649 0.0964 0.0838; 0.8705 0.1059 0.3364; 0.8707 0.0905 0.5891; 0.8636 0.1054 0.8374; 0.8089 0.3240 0.1964; 0.9409 0.3241 0.4956; 0.7968 0.3267 0.7133; 0.9480 0.3230 0.9801; 0.8768 0.6014 0.0923; 0.8742 0.6079 0.3469; 0.8661 0.5948 0.5984; 0.8773 0.6065 0.8484; 0.8083 0.8304 0.2083; 0.9386 0.8292 0.4972; 0.8067 0.8249 0.7272; 0.9560 0.8523 0.9584"}}, "notes_on_the_results": {"doubts": ["The cell that is listed as the polar phase is strongly distorted, and lies 42% of the way to the tetragonal phase. The other energies count from it.", "In LDA, the polar phase relaxed to a structure nearer to the tetragonal phase. It ended 0.28 Å rms from the pure tetragonal phase, with 1 atom over 0.7 Å from its sites, and 13% of the way to the polar phase.", "In r²SCAN, the reversed state of the route across the cation planes distorted past our own limits for counting it as that phase, or changed its variant. It ended 0.32 Å rms from the pure polar phase, with 4 atoms over 0.7 Å from its sites, and 42% of the way to the tetragonal phase.", "On the route across the cation planes, in r²SCAN+rVV10 and PBEsol, an atom ends on another site than its own, as when it fills a vacancy. That hop is part of the route's energies and of the charge that it moves."]}, "run_times": ["tighter r²SCAN+rVV10 relaxations of the phases in our DFT code, 6 runs (94 atoms): 50 to 73 s each on 8 vCPUs (AMD EPYC, AMD EPYC 9755).", "one route's r²SCAN+rVV10 relaxations and elastic bands in our DFT code, with starts and steps from PET-MAD, 3 runs (94 atoms): 308 to 1,000 s each on 8 vCPUs (AMD EPYC 9755).", "a search for paths with PET-MAD, and its r²SCAN+rVV10 saddles in our DFT code, 2 runs (94 atoms): 903 to 1,083 s each on 16 vCPUs (AMD EPYC 9755, Intel Xeon 6975P-C).", "r²SCAN+rVV10 single points in our DFT code, with a search for lower electronic states and Bader charges (94 atoms): 1,686 s on 8 vCPUs (AMD EPYC 9755).", "the phases, bands and saddle relaxed again in r²SCAN, in our DFT code, with steps from PET-MAD (94 atoms): 424 s on 8 vCPUs (AMD EPYC 9755).", "tighter r²SCAN relaxations of the phases in our DFT code (94 atoms): 311 s on 8 vCPUs (AMD EPYC 9755).", "r²SCAN single points in our DFT code, with a search for lower electronic states (94 atoms): 472 s on 8 vCPUs (AMD EPYC 9755).", "the phases, bands and saddle relaxed again in PBEsol, in our DFT code, with steps from PET-MAD (94 atoms): 684 s on 8 vCPUs (AMD EPYC 9755).", "tighter PBEsol relaxations of the phases in our DFT code (94 atoms): 209 s on 8 vCPUs (AMD EPYC 9755).", "PBEsol single points in our DFT code, with a search for lower electronic states (94 atoms): 173 s on 8 vCPUs (AMD EPYC 9755).", "the phases, bands and saddle relaxed again in LDA, in our DFT code, with steps from PET-MAD (94 atoms): 299 s on 8 vCPUs (AMD EPYC 9755).", "tighter LDA relaxations of the phases in our DFT code (94 atoms): 78 s on 8 vCPUs (AMD EPYC 9755).", "LDA single points in our DFT code, with a search for lower electronic states (94 atoms): 55 s on 8 vCPUs (AMD EPYC 9755).", "HSE06 single points in our DFT code, with a search for lower electronic states (94 atoms): 52 s on one H100.", "r²SCAN+rVV10 single points in our DFT code, with a search for lower electronic states and Berry phases (94 atoms): 1,632 s on 8 vCPUs (AMD EPYC 9755).", "PBEsol single points in our DFT code, with a search for lower electronic states and Berry phases (94 atoms): 176 s on 8 vCPUs (AMD EPYC 9755)."]}